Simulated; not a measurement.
{"compound": "Pb(C15H27Si)2", "formula": "C30H54PbSi2", "g_per_mol": 678.1, "ligands_with_charges_guessed_from_their_bond_lengths": {"C15H27Si": "Cc1c(C)c([Si](C)(C)C(C)(C)C)[c-](C)c1C, bound by 5 C"}, "crystal": "The start is a measured structure (at 173 K, Constantine et al., 1996, doi:10.1021/om960511n; COD 4078332). Some of its sites were disordered, and only one of each was kept. As it's used here, it's in P2_1/c and is made of molecules, with 2 C30H54PbSi2 in a primitive cell.", "method": "Plane-wave PAW DFT in VASP 6.6.1, at 520 eV, without spin–orbit coupling. rev-vdW-DF2 relaxed the crystal, with its cell and in its starting symmetry unless a mode at Γ proved clearly unstable, and the free molecule. r²SCAN-D4, r²SCAN+rVV10 and, in all but the dearest crystals, PBE0-D4 are single points on those structures. The compound is taken to stay this crystal and to evaporate whole: melting, other crystal forms, the loss of a ligand and decomposition weren't calculated, so a value doesn't show that it can be sublimed. Each molecule is in a cube that keeps it over 9 Å from its images, with a dipole correction. The crystal's k-mesh is 2×2×2 for its energies, in a primitive cell of 9.2×12.8×13.5 Å, and repeats over at least 10.5 Å for its relaxation. PBE0's exact exchange is cut off at 7 Å in both phases. No larger or smaller molecule was tried in the vapour. Its vibrations weren't calculated, so it has no vapour pressure, and the crystal's stability is untested.", "known_errors": ["In a check against measurements, rev-vdW-DF2 met our marks for enthalpies and temperatures, but missed our mark for changes between like compounds. They're mostly halides, carbonyls, cyclopentadienyls and β-diketonates, with no amide or alkoxide. Some vibrations, single points and gases' shapes were redone after its first scores.", "On 69 measured crystals the enthalpy's mean error was 13% in rev-vdW-DF2, 13% in r²SCAN-D4, 19% in r²SCAN+rVV10 and 11% in PBE0-D4, with biases of +8%, +3%, +17% and +3%. Part of that is the measurements', as two of one compound differ by 13% on average, in the 39 that have several. In rev-vdW-DF2 the change between 92 like pairs was off by 14 kJ/mol (81% of its mean size), with the right sign in 40 of the 53 changes of 10 kJ/mol or more.", "On 29, the kelvins at which a measured pressure is reached were off by 8%, 12%, 8% and 12%, in that order of methods, and the pressures by a mean 1.0, 1.6, 1.0 and 1.7 powers of ten. For the 16 metal-organics, hypothetical packings included, log10 of the calculated pressure over the measured one averaged +1.2, +1.9, +0.1 and +2.4, and 9 M(acac)3's entropies of sublimation were 12 to 20% too high, which r²SCAN+rVV10's high enthalpies offset.", "Hypothetical packings were off by 24% in 25 enthalpies and 15% in 6 temperatures, in rev-vdW-DF2. The worst temperature, ZrBr4's, was off by -44%.", "A second DFT program, our DFT code, repeated 44 early crystals' static energies on the same structures. It differed by a mean 1.5% in r²SCAN+rVV10, but was always lower in rev-vdW-DF2: by 4 to 7% for compounds with carbon, and by up to 18% for halides.", "In small crystals, 680 eV (six tested) or finer grids (five) moved the static energies by 0.6% at most. Another 3 Å on the least vacuum and the mesh's least repeat (eleven) moved them by up to 0.3%, or 2% in SbI3. A larger cell for the vibrations moved six crystals' entropies by up to 1.6%, and their lowest optical modes by up to 7%, but in 39 whose first cell had forces of over 0.04 eV/Å it moved the entropy by up to 6%, and in 17 of those a low mode by 10 to 58%. ", "For a random 30 early molecules of over 35 atoms, a longer search of the gas's shapes, from another seed, gained at most 0.6 kJ/mol (0.3% of the static energy). "], "spin": {"net_unpaired_electrons": "0", "about": "No other spin of the crystal's own molecule was calculated."}, "sublimation": [{"change": "Pb(C15H27Si)2, crystal → Pb(C15H27Si)2, gas", "static_energy_kJ_per_mol": {"rev-vdW-DF2": 166.7, "r²SCAN-D4": 143.8, "r²SCAN+rVV10": 168.2, "PBE0-D4": 136.7, "range": "31.5 kJ/mol, 20% of their mean size"}, "enthalpy_at_298_K_kJ_per_mol_guessed_as_2RT_less": {"rev-vdW-DF2": 161.7, "r²SCAN-D4": 138.9, "r²SCAN+rVV10": 163.2, "PBE0-D4": 131.7, "range": "31.5 kJ/mol, 21% of their mean size"}}], "parts_of_the_first_static_energy_kJ_per_mol": {"parting_the_rigid_molecules_in_rev-vdW-DF2": 175.2, "their_relaxing_in_the_gas_in_rev-vdW-DF2": -8.5, "the_D4_term_of_r²SCAN-D4": 105.6, "the_D4_term_of_PBE0-D4": 162.3}, "in_rev-vdW-DF2": {"mean_bonds_Å": {"measured": {"Pb–C": 2.743}, "relaxed_crystal": {"Pb–C": 2.767}, "gas": {"Pb–C": 2.772}}, "crystal": {"density_g_per_cm3": 1.421, "short_contacts_between_molecules_Å": {"C···H": 2.65, "H···H": 2.25, "C···C": 3.63}, "space_group": "P2_1/c", "hall_symbol": "-P 2ybc", "cell_Å_and_degrees": [12.782, 9.211, 17.679, 90.0, 130.402, 90.0], "fractional_sites": "Pb 0.5000 0.5000 0.5000; Si 0.2222 0.6417 0.2315; C 0.0682 0.9032 0.1632; C 0.0216 0.7348 0.0324; C 0.2391 0.8817 0.1387; C 0.7250 0.8333 0.5761; C 0.5181 0.8599 0.6132; C 0.5676 0.7104 0.3575; C 0.2216 0.7575 0.4186; C 0.0899 0.5383 0.2264; C 0.2885 0.5052 0.1915; C 0.1335 0.7976 0.1368; C 0.5780 0.7855 0.5037; C 0.4827 0.7986 0.5205; C 0.5054 0.7331 0.4053; C 0.3509 0.7549 0.4323; C 0.3631 0.7121 0.3596; H 0.1465 0.9514 0.2374; H 0.0163 0.9935 0.1089; H 0.9904 0.8498 0.1625; H 0.9437 0.6736 0.0283; H 0.9672 0.8226 0.9764; H 0.0648 0.6610 0.0096; H 0.2903 0.8119 0.1206; H 0.1882 0.9707 0.0833; H 0.3190 0.9309 0.2122; H 0.7749 0.8005 0.6529; H 0.7864 0.7883 0.5582; H 0.7331 0.9528 0.5769; H 0.6225 0.8283 0.6801; H 0.5156 0.9801 0.6113; H 0.4467 0.8228 0.6240; H 0.5495 0.6005 0.3266; H 0.5254 0.7874 0.2959; H 0.6795 0.7274 0.4109; H 0.1367 0.8114 0.3487; H 0.1846 0.6484 0.4172; H 0.2381 0.8181 0.4793; H 0.0287 0.6059 0.2364; H 0.0182 0.4827 0.1541; H 0.1405 0.4536 0.2844; H 0.3480 0.5529 0.1727; H 0.3545 0.4239 0.2505; H 0.2011 0.4460 0.1256"}, "gas": {"Pb(C15H27Si)2": {"search": "The learned potential OrbMol-v2 relaxed 40 shaken starts, with any groups turned, and no other isomer tried. DFT relaxed the shape that it has in the crystal's start, and the potential's lowest. They ended within 0.3 kJ/mol.", "ligand_atoms_at_bonding_distance": "Pb has 10 C", "dipole_D": 0.15, "structure_Å": "Pb 0.235 -0.224 -0.007; Si 2.812 2.534 1.319; Si -2.443 -2.886 -1.330; C 2.087 4.594 3.133; C 4.451 4.638 2.299; C 3.730 2.919 3.977; C -2.868 -3.742 -4.003; C -4.500 -4.592 -2.297; C -4.590 -2.204 -3.059; C -0.219 -1.523 3.576; C -2.250 0.703 2.641; C -0.887 2.292 -2.548; C 1.400 0.395 -3.611; C 2.724 -0.578 2.869; C -0.659 3.055 1.300; C -3.120 0.555 -1.188; C 0.612 -2.607 -2.968; C 2.411 3.552 -0.227; C 4.326 1.508 0.836; C -1.335 -4.365 -0.925; C -3.430 -2.579 0.258; C 3.295 3.728 2.744; C -3.657 -3.382 -2.734; C 0.157 -0.281 2.822; C -0.775 0.710 2.369; C -0.818 0.811 -2.322; C 0.200 -0.060 -2.833; C 1.467 0.172 2.517; C -0.034 1.775 1.779; C -1.829 0.004 -1.723; C -0.183 -1.398 -2.555; C 1.376 1.451 1.853; C -1.443 -1.387 -1.851; H 1.249 3.975 3.493; H 2.364 5.289 3.948; H 1.724 5.205 2.290; H 4.175 5.260 1.431; H 4.734 5.324 3.119; H 5.351 4.061 2.030; H 4.617 2.298 3.772; H 3.991 3.602 4.807; H 2.921 2.259 4.331; H -2.257 -2.893 -4.350; H -3.564 -4.010 -4.820; H -2.201 -4.605 -3.844; H -3.874 -5.471 -2.074; H -5.198 -4.881 -3.105; H -5.106 -4.370 -1.404; H -5.190 -1.895 -2.187; H -5.296 -2.489 -3.861; H -4.021 -1.328 -3.411; H -1.192 -1.920 3.248; H 0.521 -2.327 3.451; H -0.304 -1.327 4.660; H -2.665 -0.316 2.648; H -2.472 1.144 3.630; H -2.812 1.285 1.896; H 0.112 2.755 -2.572; H -1.470 2.805 -1.769; H -1.368 2.523 -3.516; H 1.762 1.376 -3.265; H 1.166 0.504 -4.685; H 2.240 -0.310 -3.533; H 3.357 -0.790 1.994; H 3.346 -0.015 3.585; H 2.486 -1.542 3.342; H -0.732 3.795 2.117; H -0.091 3.523 0.488; H -1.684 2.887 0.935; H -3.537 -0.059 -0.380; H -3.889 0.618 -1.980; H -2.988 1.575 -0.796; H 0.056 -3.234 -3.686; H 0.879 -3.256 -2.120; H 1.549 -2.312 -3.462; H 1.770 4.425 -0.034; H 3.349 3.925 -0.670; H 1.913 2.930 -0.990; H 4.810 1.006 1.685; H 4.058 0.736 0.096; H 5.075 2.166 0.365; H -0.837 -4.800 -1.803; H -1.943 -5.157 -0.458; H -0.553 -4.083 -0.200; H -4.337 -1.974 0.110; H -2.808 -2.076 1.016; H -3.746 -3.546 0.681"}}}, "run_times": ["r²SCAN single point on a molecule, to choose its spin, in VASP (87 atoms): 47 s on 32 vCPUs (AMD EPYC).", "rev-vdW-DF2 relaxation of a crystal and its cell in VASP (174 atoms): 1,088 s on 16 vCPUs (Intel Xeon).", "single points on a crystal, up to r²SCAN+rVV10, in VASP (174 atoms): 697 s on 16 vCPUs (Intel Xeon).", "single points on a crystal, up to PBE0, in VASP (174 atoms): 3,511 s on 32 vCPUs (Intel Xeon).", "rev-vdW-DF2 single point on a molecule in its crystal's shape, in VASP (87 atoms): 155 s on 32 vCPUs (AMD EPYC).", "a search of a molecule's shapes, with the learned potential OrbMol-v2 (87 atoms): 323 s on 8 vCPUs (Intel Xeon).", "rev-vdW-DF2 relaxation of a molecule in VASP, 2 runs (87 atoms): 820 to 3,079 s each on 32 vCPUs (AMD EPYC, Intel Xeon).", "single points on a molecule, up to r²SCAN+rVV10, in VASP (87 atoms): 572 s on 32 vCPUs (AMD EPYC).", "single points on a molecule, up to PBE0, in VASP (87 atoms): 590 s on 32 vCPUs (AMD EPYC)."]}